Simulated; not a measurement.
{"formula": "MnW(PO4)2", "space_group": "P2_1/m", "property": "electronic permittivity and Born charges", "method": {"name": "HSE06 perturbation theory, with the ions held, on the structure from r²SCAN+U (U = 1.7 eV on Mn and 3 eV on W), in its magnetic order", "program": "dft", "known_error": "In our tests of HSE06 on 15 magnetic insulators, beside four in which it gave no value or didn't finish, the electronic permittivity was typically 6% from the measured one, and no crystal's mean error was much over 10%, except in two compounds of Eu, whose values were 20 and 51% too high, but no tested crystal had a moment on a 4d or 5d metal."}, "notes": ["The indices and the reflectance, at normal incidence, hold well below the gap and above the vibrations, and the polarisability is by Clausius and Mossotti's relation. A single permittivity is a mean over directions, and the single index and the reflectance follow from the mean electronic permittivity. The principal indices are listed lowest first, and the birefringence is their spread.", "Tensors have x along a and y in the plane of a and b, and a Born tensor is that of the atom at its site's listed position, with a row for each direction of the field. An element's sites are numbered in the structure's order.", "The structure's stability wasn't tested in HSE06.", "The values leave out spin–orbit coupling.", "The remaining notes are on the crystal's structure and ground state.", "The gap in r²SCAN+U may be too narrow, but a U on Mo or W can also open a gap in a crystal that is really a metal.", "The magnetic orders were compared without spin–orbit coupling, which is strong on W, and can change which is lowest.", "r²SCAN+U can choose the wrong magnetic order, or give one to a crystal that really has none."], "caution": "The crystal's structure or ground state is in some doubt; see the notes after the results.", "values": {"electronic_permittivity": 3.21, "refractive_index": 1.79, "principal_refractive_indices": [1.761, 1.799, 1.818], "birefringence": 0.057, "reflectance_below_the_gap": 0.081, "electronic_polarisability_Å3_per_formula_unit": 14.9, "electronic_permittivity_tensor": [[3.1, 0, -0.01], [0, 3.31, 0], [-0.01, 0, 3.24]], "born_charges_e": [{"site": "Mn", "mean": 2.57, "tensor": [[2.45, 0, 0.05], [0, 2.68, 0], [0.38, 0, 2.56]]}, {"site": "W", "mean": 4.39, "tensor": [[4.0, 0, -0.21], [0, 4.95, 0], [-0.29, 0, 4.21]]}, {"site": "P1", "mean": 3.85, "tensor": [[2.82, 0, -0.2], [0, 4.63, 0], [-0.1, 0, 4.1]]}, {"site": "P2", "mean": 3.71, "tensor": [[4.25, 0, 0.48], [0, 2.41, 0], [-0.23, 0, 4.46]]}, {"site": "O1", "mean": -1.89, "tensor": [[-2.94, 0, 1.15], [0, -0.83, 0], [1.16, 0, -1.91]]}, {"site": "O2", "mean": -1.56, "tensor": [[-1.88, 0, -0.47], [0, -1.26, 0], [-0.38, 0, -1.55]]}, {"site": "O3", "mean": -1.73, "tensor": [[-1.21, 0, 0.32], [0, -1.06, 0], [0.37, 0, -2.91]]}, {"site": "O4", "mean": -1.75, "tensor": [[-1.2, 0, -0.16], [0, -1.01, 0], [-0.17, 0, -3.05]]}, {"site": "O5", "mean": -1.78, "tensor": [[-1.84, -0.09, -0.72], [-0.38, -1.89, 0.05], [-0.6, 0.06, -1.61]]}, {"site": "O6", "mean": -2.01, "tensor": [[-1.31, 0.21, 0.23], [0.17, -3.37, 0.91], [0.23, 0.74, -1.34]]}]}, "structure": {"cell": {"a": 4.919, "b": 5.934, "c": 10.066, "beta": 92.6}, "sites": [["Mn", "2e", 0.0707, 0.25, 0.2234], ["W", "2e", 0.4265, 0.25, 0.7168], ["P", "2e", 0.6079, 0.25, 0.4169], ["P", "2e", 0.8658, 0.25, 0.9046], ["O", "2e", 0.1616, 0.25, 0.8685], ["O", "2e", 0.3043, 0.25, 0.3978], ["O", "2e", 0.6996, 0.25, 0.5631], ["O", "2e", 0.8369, 0.25, 0.0514], ["O", "4f", 0.2953, 0.5531, 0.1695], ["O", "4f", 0.2607, 0.5449, 0.6578]], "relaxed_in": "r²SCAN+U (U = 1.7 eV on Mn and 3 eV on W)", "starting_structure": "a calculated one from the Materials Project"}, "ground_state": {"method": "r²SCAN+U", "program": "dft", "energy_above_hull_meV_per_atom": 56, "magnetic_order": "antiferromagnetic"}, "notes_on_the_results": {"notes": ["The remaining notes are on the crystal's structure and ground state.", "The lowest calculated mixture of competing phases rests on the fitted energy of W, with which that metal's compounds are usually off by 0.1 eV for each of its atoms, and seldom by over 0.3. Alloys and other metal-rich compounds of W are left out in r²SCAN+U, and one of them might lower the mixture."]}, "run_times": {"this_property": ["HSE06 single point (24 atoms, 18 k-points, spin-polarised): 3.8 min on 16 vCPUs (AMD EPYC).", "HSE06 DFPT permittivity and Born charges with their ground state (24 atoms, 18 k-points, further k-points of its own for the field's response, spin-polarised): 4.2 min on 32 vCPUs (AMD EPYC).", "Together these used 3.3 vCPU-hours."]}}